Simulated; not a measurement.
{"formula": "CrTiF6", "space_group": "I4/mmm", "property": "electric field gradients and quadrupole couplings", "method": {"name": "r²SCAN+U (U = 1 eV on Cr and 1.4 eV on Ti)", "program": "dft", "known_error": "In our tests on 74 crystals, none a known magnet or with a U, 83 quadrupole couplings lay typically 10% from the measured ones, but small ones can be far off, and in four salts with nearly degenerate d orbitals Fe's Mössbauer splittings were mostly 1.6 to 3 times too large."}, "notes": ["The gradients are for atoms at rest. Vzz is the tensor's principal value of largest size. A coupling is the size of eQVzz/h, for the isotope's tabulated quadrupole moment Q (Stone, IAEA, INDC(NDS)-0833, 2021). A site's number counts its element's sites in the structure's order.", "The gradients are those of the magnetic state, whose order, uneven filling of the orbitals or slight distortion can give a site a gradient or an asymmetry that the structure's symmetry forbids. Where it makes a site's atoms differ, the largest is given. An NQR line leaves out the hyperfine field of that order, which would split it.", "The remaining notes are on the crystal's structure and ground state.", "In our tests on five chlorides and bromides, the gap in r²SCAN with a U was up to 1.5 eV too narrow. We have tested no fluoride, whose gap may be several eV too narrow.", "r²SCAN+U can choose the wrong magnetic order, or give one to a crystal that really has none.", "With a U, an order of the d orbitals can distort a crystal far more than it really does."], "caution": "The crystal's structure or ground state is in some doubt; see the notes after the results.", "values": {"sites": {"Cr": {"Vzz_1e21_V_per_m2": -8.68, "asymmetry": 0.01, "isotope": "53Cr", "quadrupole_coupling_size_MHz": 31.5, "highest_NQR_line_MHz": 15.7}, "Ti": {"Vzz_1e21_V_per_m2": -4.3, "asymmetry": 0.0, "Vzz_axis": "along c (towards a neighbouring F)", "isotope": "49Ti", "quadrupole_coupling_size_MHz": 25.7, "highest_NQR_line_MHz": 5.5}, "F1": {"Vzz_1e21_V_per_m2": 7.02, "asymmetry": 0.0}, "F2": {"Vzz_1e21_V_per_m2": 10.1, "asymmetry": 0.07}}}, "structure": {"cell": {"a": 5.491, "c": 8.235}, "sites": [["Cr", "2a", 0, 0, 0], ["Ti", "2b", 0, 0, 0.5], ["F", "4e", 0, 0, 0.2755], ["F", "8h", 0.2563, 0.2563, 0]], "relaxed_in": "r²SCAN+U (U = 1 eV on Cr and 1.4 eV on Ti)", "starting_structure": "a guess, made by putting other elements into another crystal's structure, and relaxing or resizing it with learned potentials"}, "ground_state": {"method": "r²SCAN+U", "program": "dft", "energy_above_hull_meV_per_atom": 78, "magnetic_order": "antiferromagnetic"}, "notes_on_the_results": {"notes": ["The remaining notes are on the crystal's structure and ground state.", "The crystal's relaxation began in space group Fm-3m with 8 atoms in the primitive cell, and didn't keep that symmetry.", "The crystal lies 78 meV per atom above another structure of this formula, one from our own calculations in space group P-1.", "The electrons with a U may settle in several states, and this is the lowest that a search found in this cell."]}, "run_times": {"this_property": ["r²SCAN+U single point with electric field gradients (16 atoms, 216 k-points, spin-polarised): 25 s on 16 vCPUs (AMD EPYC)."]}}